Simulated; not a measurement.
{"formula": "V2CrRu", "space_group": "P4/mmm", "property": "Mössbauer parameters", "of": {"nucleus": "99Ru"}, "method": {"name": "r²SCAN", "program": "dft", "known_error": "In our tests its isomer shifts missed 11 measured ones by 0.06 mm/s on average, of a range of 1.9."}, "notes": ["The parameters are for atoms at rest. Velocities are for the γ ray of 89.4 keV. The coupling is eQVzz, for the excited level's tabulated quadrupole moment Q of +231 mb (Stone, IAEA, INDC(NDS)-0833, 2021).", "The hyperfine field rests on the calculated magnetic order, leaves out its orbital and dipolar parts, which can be as large, and isn't given as a value. In our tests on two oxides, with parallel spins, it was 0.9 and 2.9 times the measured one.", "The isomer shift is against Ru metal, from the density at the nucleus by a straight line that is fitted to the measured shifts of 11 sites. Four of those are complex ions, which we calculated in salts of our own choice. We haven't compared this nucleus's calculated couplings with measured ones.", "The gradients are those of the magnetic state, whose order, uneven filling of the orbitals or slight distortion can give a site a gradient or an asymmetry that the structure's symmetry forbids.", "The remaining notes are on the crystal's structure and ground state.", "r²SCAN puts the magnetic metals Cr, Fe and Co too low in energy beside many of their compounds, so one that has been made can seem unstable, most of all where that element is among its competing phases.", "r²SCAN can give a metal moments that are too large, or that the real one lacks, and can choose the wrong order."], "values": {"sites": {"Ru": {"isomer_shift_mm_per_s": 0.22, "quadrupole_coupling_mm_per_s": 0.32, "Vzz_1e21_V_per_m2": 4.15, "asymmetry": 0, "Vzz_axis": "along c", "contact_hyperfine_field_T": null}}}, "structure": {"cell": {"a": 4.203, "c": 2.969}, "sites": [["V", "2e", 0, 0.5, 0.5], ["Cr", "1a", 0, 0, 0], ["Ru", "1c", 0.5, 0.5, 0]], "relaxed_in": "r²SCAN", "starting_structure": "a calculated one from the Open Quantum Materials Database"}, "ground_state": {"method": "r²SCAN", "program": "dft", "energy_above_hull_meV_per_atom": 19, "magnetic_order": "ferrimagnetic"}, "notes_on_the_results": {"notes": ["At Ru the calculation gives a contact hyperfine field of size 4.1 T.", "By Löwdin's projections, Ru's d orbitals hold 7.34 electrons, and dxy + dx²−y² − (dxz + dyz)/2 − dz² is +0.03, with z along the axis of Vzz. These counts move charge from anions to cations, so they compare only between sites with like neighbours, and to about 0.03 electron. A positive imbalance makes Vzz more positive, but uneven p orbitals, which aren't counted, often outweigh it."]}, "run_times": {"this_property": ["r²SCAN single point with electric field gradients, 2 runs (4 atoms, spin-polarised): 50 s (7,448 k-points) and 1.7 min (18,772 k-points) on 16 vCPUs (Intel Xeon).", "r²SCAN single point (4 atoms, 3,872 k-points, spin-polarised): 3.0 min on 4 vCPUs (Intel Xeon).", "Together these used 52 vCPU-minutes."]}}